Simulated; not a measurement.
{"formula": "Au4GaGe", "space_group": "P4/mmm", "property": "relaxed structure and formation energy", "method": {"name": "r²SCAN", "program": "dft", "known_error": "On alloys and other crystals with few anions or none in our tests, it missed measured formation enthalpies by 0.05 eV per atom and volumes by 1.5% on average. Its competing phases and elements may have used any of our builds. Put on one zero, their energies agreed within 0.13 meV per atom in nine of ten, but about one magnetic run in fifty ended in another state."}, "notes": ["A learned potential took the relaxation's first steps, and DFT finished it. No distortion of lower symmetry was looked for, except any that an order of spins or orbitals brings, so the crystal may be unstable against one.", "The values with spin–orbit coupling rest on a further run, with no atom moved. All the others leave it out.", "The hull is built from a list of measured and predicted phases of these elements, in the same method. Most of those were relaxed by a learned potential and then loosely by DFT, which in a few left the potential's cell as it was.", "In our tests the cohesive energies of 22 transition metals missed by 0.4 eV per atom on average, and a compound carries its elements' errors in proportion.", "The states at the Fermi level are averaged over about 0.1 eV.", "The formation energy is relative to fcc Au, α-Ga and diamond Ge."], "values": {"formation_energy_eV_per_atom": 0.014, "energy_above_hull_meV_per_atom": 92, "cohesive_energy_eV_per_atom": 3.39, "band_gap_eV": 0.0, "states_at_fermi_level_per_eV_per_atom": 0.34, "unenhanced_sommerfeld_coefficient_mJ_per_K2_per_mol_of_atoms": 0.81, "density_g_per_cm3": 13.52, "volume_Å3_per_atom": 19.04, "magnetic_order": "none", "formation_energy_with_spin_orbit_eV_per_atom": 0.015, "band_gap_with_spin_orbit_eV": 0.0, "states_at_fermi_level_with_spin_orbit_per_eV_per_atom": 0.35, "dimensions_of_bonding": 3, "is_polar": false, "nearest_neighbours_Å": {"Au–Ga": 2.63, "Au–Ge": 2.66}, "neighbours": {"Au": "2 Ga at 2.63 Å, 2 Ge at 2.66 Å and 6 Au (4 at 3.04, 1 at 3.05 and 1 at 3.14 Å)", "Ga": "8 Au at 2.63 Å [cube]", "Ge": "8 Au at 2.66 Å [cube]"}, "lowest_mixture_of_other_formulas": [{"formula": "Au3Ga2", "space_group": "Pnma", "share_of_atoms": 0.417, "formation_energy_eV_per_atom": -0.187, "structure_is_from": "Alexandria"}, {"formula": "Au", "share_of_atoms": 0.417}, {"formula": "Ge", "share_of_atoms": 0.167}], "energy_above_that_mixture_meV_per_atom": 92}, "structure": {"cell": {"a": 4.297, "c": 6.186}, "sites": [["Au", "4i", 0, 0.5, 0.2462], ["Ga", "1a", 0, 0, 0], ["Ge", "1d", 0.5, 0.5, 0.5]], "relaxed_in": "r²SCAN", "before_relaxation": {"source": "a calculated one from the Alexandria database", "space_group": "P4/mmm", "cell": {"a": 4.372, "c": 6.212}, "sites": [["Au", "4i", 0, 0.5, 0.2468], ["Ga", "1a", 0, 0, 0], ["Ge", "1d", 0.5, 0.5, 0.5]]}}, "notes_on_the_results": {"notes": ["Another structure of this formula, one from Alexandria in space group P2/m, lies 1 meV per atom below the crystal, which counts as a tie, and its volume is about 4% smaller.", "No lower state came from starting with parallel spins."]}, "run_times": {"relaxation_and_ground_state": ["The learned potential PET-MAD, first guess at the structure, which DFT may not use (6 atoms): 12 s on 4 vCPUs (AMD EPYC).", "r²SCAN single point, 5 runs (6 atoms): from 5 s (256 k-points, spin-polarised, light settings) to 10 s (768 k-points) on 4 vCPUs, summing to 37 s.", "r²SCAN relaxation (6 atoms, 288 k-points, 6 steps): 9 s on 4 vCPUs (AMD EPYC).", "r²SCAN relaxation (6 atoms, 768 k-points, 6 steps): 6 s on 16 vCPUs (AMD EPYC).", "r²SCAN single point with band energies (6 atoms, 392 k-points, bands at 186 k-points): 8 s on 4 vCPUs (AMD EPYC).", "r²SCAN single point with density of states (6 atoms, 245 k-points, 1,960-point k-mesh for the density of states): 7 s on 4 vCPUs (AMD EPYC).", "r²SCAN+SOC single point with density of states (6 atoms, 245 k-points, 1,960-point k-mesh for the density of states): 18 s on 16 vCPUs (Intel Xeon).", "Together these used 11 vCPU-minutes."]}}